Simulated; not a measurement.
{"material": "amorphous As₄₅Se₃₈S₁₇", "nominal_atomic_percent": {"As": 45.0, "S": 17.0, "Se": 38.0}, "how_its_cells_were_made": "A learned potential (a NEP) cooled 6 melts of about 100 atoms (starting temperature 1200 K) at 0.7 K/ps, under 0.3 GPa, and another, PET-MAD, annealed them. VASP, in r²SCAN+rVV10 without spin, then relaxed each glass's atoms and volume at 0 K. The melts were cooled under a load, which was chosen to bring six trial glasses near their measured densities. So fast a quench leaves more disorder than a real glass has, and the composition may really crystallise or unmix.", "cell": "Number 3 of 6. One cell's values scatter about the glass's.", "atoms_in_the_cell": {"As": 44, "S": 17, "Se": 37}, "structure": {"method": "A learned potential's quench, last relaxed in r²SCAN+rVV10 by our DFT code.", "cubic_cell_side_angstrom": 13.998, "positions_angstrom": {"As": [[6.25, 5.53, 0.93], [3.94, 12.18, 3.02], [8.9, 9.8, 0.96], [9.83, 6.46, 0.53], [11.54, 4.14, 10.05], [8.36, 13.41, 0.16], [1.19, 2.19, 10.52], [13.93, 11.35, 7.12], [7.71, 9.28, 4.14], [5.89, 6.39, 4.28], [5.81, 8.48, 8.98], [0.21, 0.76, 2.34], [9.56, 12.05, 4.68], [7.32, 10.23, 13.11], [6.46, 8.01, 12.34], [13.17, 7.0, 13.37], [2.32, 3.9, 9.03], [11.5, 9.76, 9.04], [8.14, 10.47, 10.09], [2.77, 0.25, 10.06], [2.95, 9.33, 6.92], [4.96, 12.29, 6.62], [11.04, 6.83, 5.15], [12.58, 2.54, 5.22], [4.38, 10.28, 1.43], [2.51, 1.66, 2.62], [9.55, 1.44, 9.65], [0.57, 0.98, 13.83], [12.43, 9.98, 4.01], [3.26, 5.6, 2.68], [9.35, 6.99, 9.77], [8.56, 4.31, 5.55], [13.21, 7.87, 11.07], [11.46, 0.57, 12.78], [1.36, 1.19, 6.49], [7.57, 2.38, 0.57], [1.37, 10.88, 10.46], [7.44, 0.73, 7.23], [7.2, 0.92, 4.77], [2.86, 2.92, 12.25], [8.43, 12.21, 8.41], [1.55, 6.8, 10.92], [0.92, 11.32, 1.53], [13.93, 6.12, 2.69]], "S": [[4.95, 9.05, 11.04], [7.06, 11.47, 6.75], [2.42, 10.15, 0.27], [11.32, 11.85, 3.27], [13.42, 0.44, 5.58], [11.68, 11.06, 7.13], [7.91, 2.55, 8.44], [13.3, 13.24, 13.17], [10.24, 5.31, 8.55], [10.8, 8.44, 3.55], [1.39, 4.33, 2.7], [3.89, 5.54, 4.89], [7.17, 6.02, 6.12], [7.66, 8.26, 2.08], [0.69, 5.51, 9.26], [6.94, 0.44, 1.61], [9.98, 8.43, 13.45]], "Se": [[5.4, 8.75, 4.67], [7.58, 11.54, 3.27], [3.75, 4.72, 10.82], [0.64, 3.46, 6.16], [3.13, 0.92, 4.84], [7.01, 12.57, 10.31], [13.38, 6.3, 5.06], [11.39, 5.41, 13.02], [3.18, 13.67, 1.3], [10.36, 0.56, 0.94], [4.75, 7.01, 13.73], [0.06, 12.51, 9.25], [9.64, 8.62, 7.99], [5.57, 11.63, 13.84], [13.65, 10.07, 11.98], [9.94, 5.19, 3.75], [4.42, 1.23, 11.54], [8.05, 5.34, 13.32], [3.79, 11.07, 8.4], [1.85, 7.54, 2.59], [2.41, 12.6, 11.79], [12.76, 2.66, 2.78], [13.33, 9.48, 1.83], [7.63, 1.02, 12.5], [11.63, 2.17, 8.65], [1.06, 5.57, 12.96], [5.35, 3.34, 0.37], [9.76, 3.1, 11.37], [7.16, 3.16, 3.95], [10.4, 10.98, 10.83], [9.57, 0.46, 4.5], [5.12, 0.38, 7.82], [6.97, 6.41, 9.5], [0.63, 9.11, 7.73], [3.83, 7.38, 8.09], [12.79, 2.52, 13.22], [1.88, 11.19, 3.74]]}}, "density": {"method": "The volume that VASP's r²SCAN+rVV10 gave after the learned potential's quench.", "known_error": "It was about 4% under the measured density in 32 chalcogenide glasses and films.", "g_per_cm3": 4.09}, "thermal_conductivity": {"method": "Calculated by the harmonic theory of Allen and Feldman, in r²SCAN+rVV10 without spin, by our plane-wave PAW DFT code. That relaxed the cell's atoms again at its volume, to 0.003 eV/Å, and found its force constants by perturbation theory, at 300 eV and Γ. They were interpolated to 4×4×4 wavevectors, with the long-ranged forces of the Born charges. A mode's diffusivity sums its couplings to the others by the heat flux, and we gave that sum's delta function a Gaussian's standard deviation of 0.45 meV, which is four spacings of the lower half of the modes. The modes have Bose–Einstein statistics, and the structure is frozen at every temperature. Anharmonicity, the long free paths of sound waves, any electrons' heat and a film's interfaces are left out.", "known_error": "It usually reads low, and it failed its check on changes. For about 35 chalcogenide glasses and films at room temperature, it gave a median of about 0.75 of the measured value, and 0.6 to 1.15 for eight in ten. Most bulk selenides read about 0.7, as did Ge₂Sb₂Te₅, the best-measured film, while one laboratory's films and two Te-rich glasses mostly read high. It followed the changes among bulk Ge–Ga–Se glasses, but among like tellurides it did worse than assuming none. Other temperatures are unchecked, and many such glasses soften or crystallise below 600 K.", "cautions": ["Some of these results are doubtful; see the notes after them."], "at_300_k_w_per_m_k": 0.153, "along_x_y_and_z_at_300_k_w_per_m_k": [0.169, 0.175, 0.116], "by_temperature_w_per_m_k": {"100 K": 0.136, "150 K": 0.145, "200 K": 0.15, "250 K": 0.152, "300 K": 0.153, "400 K": 0.154, "500 K": 0.155, "600 K": 0.155}, "notes_on_the_results": {"cautions": ["In this cell, some interpolated modes away from Γ are imaginary, and are left out."]}}, "dielectric_response": {"method": "Perturbation theory in r²SCAN+rVV10 by our DFT code, on one shifted k-point, with the ions' part from the harmonic modes at Γ. One soft mode can dominate that part in a cell.", "known_error": "These weren't checked against measurements, and defect levels in a quenched cell's gap can inflate them. In 99 chalcogenide cells the electronic constant was a median 6% above that of a method in VASP, and the static one 9%.", "electronic_dielectric_constant": 8.05, "static_dielectric_constant": 10.7, "mean_born_charges_e": {"As": 1.52, "S": -1.42, "Se": -1.16}}, "run_times": ["r²SCAN+rVV10 relaxation, perturbation theory with a field and Allen–Feldman sums in our DFT code (98 atoms): 804 s on 16 vCPUs (AMD EPYC)."]}